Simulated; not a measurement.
{"formula": "KAcTe2", "space_group": "P6_3/mmc", "property": "spin–orbit splittings at the band edges", "method": {"name": "r²SCAN with spin–orbit coupling", "program": "dft", "known_error": "In our tests on 11 semiconductors with no atom heavier than tellurium, r²SCAN's split-off energies were typically 5% under the measured ones (in Carrier and Wei, arXiv:cond-mat/0403409), while its gaps are usually too narrow, and its spin splittings have had only one test against measurement (Sakano et al., arXiv:1205.3005)."}, "notes": ["The bands, and so the gap, were made self-consistent with spin–orbit coupling, with no atom moved.", "The crystal has an inversion, which with time reversal keeps every level twofold, so no band's spins are split.", "The remaining notes are on the crystal's structure and ground state.", "The gap in r²SCAN+rVV10 is typically 20 to 30% too narrow, by our tests.", "With spin–orbit coupling a gap in r²SCAN+rVV10 is usually too narrow, so it needn't be nearer the real one than the gap without."], "structure": {"cell": {"a": 4.795, "c": 16.511}, "sites": [["K", "2c", "1/3", "2/3", 0.25], ["Ac", "2a", 0, 0, 0], ["Te", "4f", "1/3", "2/3", 0.6126]], "relaxed_in": "r²SCAN+rVV10", "starting_structure": "a calculated one from the Alexandria database"}, "values": {"r²SCAN_gap_without_the_coupling_eV": 2.13, "r²SCAN_gap_with_the_coupling_eV": 1.95, "valence_top_at": "Γ", "conduction_bottom_at": "M", "valence_spin_splitting_meV": 0, "valence_spin_splitting_coefficient_α_eV_Å": 0, "conduction_spin_splitting_meV": 0, "conduction_spin_splitting_coefficient_α_eV_Å": 0}, "ground_state": {"method": "r²SCAN+rVV10", "program": "dft", "energy_above_hull_meV_per_atom": 14, "magnetic_order": "none"}, "notes_on_the_results": {"notes": ["Without the coupling, neither edge is a threefold level that lies clear of the other bands, so no split-off energy is given.", "The remaining notes are on the crystal's structure and ground state.", "The crystal lies 14 meV per atom above another structure of this formula, one built by analogy with a form of KLaTe₂, in space group R-3m."]}, "run_times": {"this_property": ["r²SCAN single point, 2 runs (8 atoms): 13 s (50 k-points) and 36 s (192 k-points) on 4 vCPUs (Intel Xeon).", "r²SCAN single point with band energies, 3 runs (8 atoms, 50 k-points): from 14 s (bands at 10 k-points) to 40 s (bands at 24 k-points) on 4 vCPUs (Intel Xeon), summing to 79 s.", "r²SCAN+SOC single point with band energies (8 atoms, 50 k-points, with a search for the band edges over many further k-points): 4.2 min on 16 vCPUs (Intel Xeon).", "Together these used 76 vCPU-minutes."]}}